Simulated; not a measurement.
{"formula": "Zn4Te3Se", "space_group": "P-43m", "property": "surface energy and band edges", "of": {"face": "(2 1 1)", "terminations": ["half a plane of Zn2Te2, with Zn at 1.10 Å beneath it as cut", "half a plane of Zn2Te2, with ZnTeSe at 1.24 Å beneath it as cut"]}, "method": {"name": "r²SCAN+rVV10 on a slab", "program": "dft"}, "notes": ["The cut leaves half of one plane on each side, and a face that ends in a whole plane can have very different values.", "The cut breaks 6.9 Zn–Te (2.62 Å) and 2.3 Zn–Se (2.49 Å) bonds per nm², for the two new faces together.", "The slab's two sides differ, so its energy and stress are their means, and any pair of numbers is in the order of the terminations.", "The slab is bare and stoichiometric. A learned potential (PET-OMat) chose its cut.", "The values leave out spin–orbit coupling.", "The remaining notes are on the crystal's structure and ground state.", "The gap in r²SCAN+rVV10 is typically 20 to 30% too narrow, by our tests.", "With spin–orbit coupling a gap in r²SCAN+rVV10 is usually too narrow, so it needn't be nearer the real one than the gap without."], "caution": "Some of these results are doubtful; see the notes after them.", "structure": {"cell": {"a": 5.974}, "sites": [["Zn", "4e", 0.2406, 0.2406, 0.2406], ["Te", "3c", 0, 0.5, 0.5], ["Se", "1a", 0, 0, 0]], "relaxed_in": "r²SCAN+rVV10", "starting_structure": "an ordered model of a disordered alloy, made by putting other elements into a structure from the Materials Project or the Crystallography Open Database and relaxing it with the learned potential PET-OMat", "slab": {"atoms": 64, "thickness_A": 19.5, "surface_cell": {"a": 8.45, "b": 10.35, "gamma": 90.0}}}, "values": {"mean_surface_energy_J_per_m2": null, "ionisation_energy_eV": null, "electron_affinity_eV": null}, "ground_state": {"method": "r²SCAN+rVV10", "program": "dft", "energy_above_hull_meV_per_atom": 18, "magnetic_order": "none"}, "notes_on_the_results": {"notes": ["As cut, the slab has an electric field inside, from a polar cut or from charge that passes between its sides, and it wasn't relaxed. Another termination of this face needn't have one. Such a field tilts a slab's levels, and makes its energy depend on its thickness. So its figures are unreliable, and none is given as a value."], "on_the_method": {"known_error": "None applies, since it gives no value."}}, "run_times": {"this_property": ["The learned potential PET-OMat, first guess at the structure, which DFT may not use (8 atoms): 9 s on 4 vCPUs (Intel Xeon).", "The learned potential PET-OMat, screening and relaxations of candidate slabs, 4 runs (at most 128 atoms): from 57 s (1 face) to 2.3 min (9 faces) on 16 vCPUs, summing to 5.9 min.", "r²SCAN+rVV10 single point, 12 runs: from 6 s (8 atoms, 80 k-points) to 2.6 min (8 atoms, 1,134 k-points) on 4 vCPUs, summing to 10 min.", "r²SCAN+rVV10 single point, 9 runs: from 20 s (32 atoms, 16 k-points, cell with vacuum) to 14 min (96 atoms, 21 k-points, cell with vacuum) on 16 vCPUs, summing to 32 min.", "r²SCAN+rVV10 relaxation in a fixed cell, 3 runs (cell with vacuum): from 44 s (24 atoms, 6 k-points, 4 steps) to 2.9 min (24 atoms, 9 k-points, 5 steps) on 4 vCPUs, summing to 4.8 min.", "r²SCAN+rVV10 relaxation in a fixed cell (32 atoms, 9 k-points, cell with vacuum, 4 steps): 22 s on 16 vCPUs (AMD EPYC).", "r²SCAN+rVV10 single point with band energies, 2 runs (cell with vacuum): 64 s (32 atoms, 16 k-points, bands at 24 k-points) and 71 s (40 atoms, 12 k-points, bands at 22 k-points) on 16 vCPUs (AMD EPYC).", "r²SCAN+rVV10 single point with band energies, 2 runs (8 atoms, bands at 1 k-point): 5 s (32 k-points) and 8 s (54 k-points) on 4 vCPUs (AMD EPYC).", "HSE06 single point with band energies (8 atoms, 54 k-points, bands at 1 k-point): 21 s on 16 vCPUs (AMD EPYC).", "HSE06 single point, 2 runs (24 atoms, cell with vacuum): 8.2 min (9 k-points) and 8.3 min (6 k-points) on 16 vCPUs (AMD EPYC).", "Together these used 16 vCPU-hours.", "These runs were for 6 cuts of its faces together."]}}